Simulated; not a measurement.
{"formula": "Y2ScZr", "space_group": "Amm2", "property": "relaxed structure and formation energy", "method": {"name": "r²SCAN", "program": "dft", "known_error": "On alloys and other crystals with few anions or none in our tests, it missed measured formation enthalpies by 0.05 eV per atom and volumes by 1.5% on average. Its competing phases and elements may have used any of our builds. Put on one zero, their energies agreed within 0.13 meV per atom in nine of ten, but about one magnetic run in fifty ended in another state."}, "notes": ["A learned potential took the relaxation's first steps, and DFT finished it. No distortion of lower symmetry was looked for, except any that an order of spins or orbitals brings, so the crystal may be unstable against one.", "The hull is built from a list of measured and predicted phases of these elements, in the same method. Most of those were relaxed by a learned potential and then loosely by DFT, which in a few left the potential's cell as it was.", "In our tests the cohesive energies of 22 transition metals missed by 0.4 eV per atom on average, and a compound carries its elements' errors in proportion.", "The states at the Fermi level are averaged over about 0.1 eV.", "A label such as Y1 counts that element's sites, in the structure's order.", "The formation energy is relative to hcp Y (ferromagnetic in r²SCAN, unlike the real metal; the moments lower that metal by about 40 meV per Y atom), hcp Sc (ferromagnetic in r²SCAN, unlike the real metal; the moments lower that metal by about 40 meV per Sc atom) and ω-Zr (lower in r²SCAN than its usual form).", "Our list of phases has no other structure of this formula, so none was compared.", "r²SCAN can give a metal moments that are too large, or that the real one lacks, and can choose the wrong order."], "values": {"formation_energy_eV_per_atom": 0.084, "energy_above_hull_meV_per_atom": 89, "cohesive_energy_eV_per_atom": 4.41, "band_gap_eV": 0.0, "states_at_fermi_level_per_eV_per_atom": 1.07, "unenhanced_sommerfeld_coefficient_mJ_per_K2_per_mol_of_atoms": 2.51, "density_g_per_cm3": 4.58, "volume_Å3_per_atom": 28.49, "magnetic_order": "antiferromagnetic", "kind_of_order_is_decided_in_this_method": true, "net_moment_μB_per_formula_unit": 0.0, "dimensions_of_bonding": 3, "is_polar": true, "nearest_neighbours_Å": {"Sc–Zr": 3.01, "Y–Sc": 3.33, "Y–Zr": 3.38}, "neighbours": {"Y1": "3 Sc (2 at 3.33 and 1 at 3.49 Å), 4 Zr at 3.42 Å and 6 Y (2 at 3.42 and 4 at 3.75 Å)", "Y2": "3 Zr (2 at 3.38 and 1 at 3.43 Å), 6 Y (2 at 3.42 and 4 at 3.75 Å) and 4 Sc at 3.44 Å", "Sc": "2 Zr at 3.01 Å (121° apart), 7 Y (2 at 3.33, 4 at 3.44 and 1 at 3.49 Å) and 2 Sc at 3.42 Å", "Zr": "2 Sc at 3.01 Å (121° apart), 7 Y (2 at 3.38, 4 at 3.42 and 1 at 3.43 Å) and 2 Zr at 3.42 Å"}, "lowest_mixture_of_other_formulas": [{"formula": "Y", "share_of_atoms": 0.5}, {"formula": "ScZr8", "space_group": "P6/mmm", "share_of_atoms": 0.281, "formation_energy_eV_per_atom": -0.02, "structure_is_by_analogy": true}, {"formula": "Sc", "share_of_atoms": 0.219}], "energy_above_that_mixture_meV_per_atom": 89}, "structure": {"cell": {"a": 5.243, "b": 3.422, "c": 12.703}, "sites": [["Y", "2a", 0, 0, 0], ["Y", "2b", 0.5, 0, 0.3378], ["Sc", "2a", 0, 0, 0.7251], ["Zr", "2b", 0.5, 0, 0.608]], "relaxed_in": "r²SCAN", "before_relaxation": {"source": "a calculated one from the Alexandria database", "space_group": "Amm2", "cell": {"a": 5.215, "b": 3.398, "c": 12.583}, "sites": [["Y", "2a", 0, 0, 0], ["Y", "2b", 0.5, 0, 0.3388], ["Sc", "2a", 0, 0, 0.7267], ["Zr", "2b", 0.5, 0, 0.6086]]}}, "run_times": {"relaxation_and_ground_state": ["The learned potential PET-MAD, first guess at the structure, which DFT may not use (4 atoms): 10 s on 4 vCPUs (Intel Xeon).", "r²SCAN single point, 7 runs: from 9 s (4 atoms, 320 k-points, light settings) to 1.8 min (8 atoms, 160 k-points, spin-polarised, light settings) on 4 vCPUs, summing to 5.2 min.", "r²SCAN single point, 2 runs (spin-polarised): 31 s (8 atoms, 960 k-points) and 76 s (16 atoms, 96 k-points, light settings) on 16 vCPUs (AMD EPYC).", "r²SCAN relaxation, 2 runs (4 atoms, spin-polarised): 20 s (360 k-points, 5 steps) and 63 s (1,920 k-points, 4 steps) on 16 vCPUs.", "r²SCAN single point, 2 runs (8 atoms, spin-polarised, light settings): 55 s (192 k-points) and 82 s (210 k-points) on 16 vCPUs (AMD EPYC).", "r²SCAN single point (8 atoms, 160 k-points, spin-polarised, light settings): 3.1 min on 4 vCPUs (Intel Xeon).", "r²SCAN single point with band energies (8 atoms, 960 k-points, bands at 202 k-points, spin-polarised): 42 s on 16 vCPUs (AMD EPYC).", "Together these used 2.2 vCPU-hours."]}}